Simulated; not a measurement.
{"formula": "K2Cu(CO3)2", "space_group": "Fdd2", "property": "piezoelectric response", "method": {"name": "r²SCAN, from the Berry phases and stresses of strained cells, the Born charges and the vibrations at Γ, at 0 K, with those charges from Berry phases, and with the electronic permittivity in HSE06, in its magnetic order", "program": "dft", "known_error": "In our tests of r²SCAN on three crystals like wurtzite, d₃₃ was 2 to 20% from the measured one, and a soft crystal's coefficients, or those whose electrons' and atoms' parts largely cancel, can be much further off; none of those tests was on a magnet."}, "notes": ["Perturbation theory here doesn't take r²SCAN with spin, so the electronic permittivity, on which k² and g rest in part, is HSE06's. In our tests HSE06's electronic permittivity was 5% below the measured one in MnO, and 7 to 25% below PBEsol+U's in four oxides.", "The coefficients are the independent ones of one domain, in Voigt's notation, with x along a and y in the plane of a and b. e is for a held strain, and d for a free crystal. Both change sign in the inverted crystal.", "The remaining notes are on the crystal's structure and ground state.", "r²SCAN can choose the wrong magnetic order, or give one to a crystal that really has none."], "caution": "The crystal's structure or ground state is in some doubt; see the notes after the results.", "structure": {"cell": {"a": 11.368, "b": 17.724, "c": 6.112}, "sites": [["K", "16b", 0.0801, 0.2003, 0], ["Cu", "8a", 0, 0, 0.3068], ["C", "16b", 0.0816, 0.1268, 0.5096], ["O", "16b", 0.0617, 0.0892, 0.6798], ["O", "16b", 0.0815, 0.0957, 0.3165], ["O", "16b", 0.1, 0.1997, 0.5151]], "relaxed_in": "r²SCAN", "starting_structure": "a measured one from the Crystallography Open Database"}, "values": {"largest_longitudinal_e_C_per_m2": 0.1, "largest_longitudinal_d_pC_per_N": 9.1, "largest_shear_d_pC_per_N": 15.6, "size_of_hydrostatic_d_pC_per_N": 3.7, "largest_longitudinal_g_mV_m_per_N": 191, "largest_thickness_coupling_k2_percent": 0.6, "largest_shear_thickness_coupling_k2_percent": 4.1, "largest_clamped_film_e31f_C_per_m2": 0.51, "largest_harvesting_figure_GPa": 5.4, "e_C_per_m2": {"e15": -0.11, "e24": -0.13, "e31": 0.02, "e32": 0.42, "e33": -0.08}, "d_pC_per_N": {"d15": -15.6, "d24": -12.9, "d31": -2.2, "d32": 6.1, "d33": -7.6}, "elastic_constants_GPa": {"C11": 62.7, "C12": 46.2, "C13": 16.6, "C22": 133, "C23": 37.8, "C33": 36.3, "C44": 9.7, "C55": 7.2, "C66": 27.8}}, "ground_state": {"method": "r²SCAN", "program": "dft", "energy_above_hull_meV_per_atom": 0, "magnetic_order": "ferromagnetic"}, "notes_on_the_results": {"notes": ["The longitudinal e is largest in size along (x, y, z) = (0.67, 0.00, 0.74), at −0.10 C/m². Of that, +0.04 comes from the electrons with the atoms held, and −0.14 from the atoms' shifts, to which the vibration at 130 cm⁻¹ (48% O, 30% K and 16% Cu, by kinetic energy) gives −0.08.", "A plate's most nearly longitudinal thickness vibration has a coupling k² of up to 0.6%, with the plate's normal along (x, y, z) = (0.53, 0.00, 0.85). Along it, the static permittivity with the cell held is 5.2, and the stiffness against stretching is 36 GPa. A shear thickness vibration's k² is up to 4.1%, with the normal along a. Its motion is along (x, y, z) = (0.00, 0.00, 1.00), with an e of 0.11 C/m² in size and a stiffness at zero field of 7.2 GPa. The static permittivity along that normal is 4.6.", "In a film that its substrate holds in the plane, the transverse coefficient e₃₁,f, which is the charge on its faces for a stretch in the plane, is up to 0.51 C/m² in size, with the film's normal along c. With that normal, e₃₁,f is +0.51 C/m² for a stretch along (x, y, z) = (0.00, 1.00, 0.00), against +0.05 for one across that. Of the +0.51, −0.10 comes from the electrons with the atoms held, and +0.61 from the atoms' shifts, to which the vibration at 130 cm⁻¹ (48% O, 30% K and 16% Cu, by kinetic energy) gives +0.35. The harvesting figure e₃₁,f²/ε is up to 5.4 GPa, with the normal along c, where the film's relative permittivity is 5.5.", "In size, the largest longitudinal d is 9.1 pC/N, along (x, y, z) = (0.65, 0.00, 0.76). The largest voltage coefficient g of a plate with electrodes on its faces, which is d over the free crystal's permittivity, both along its normal, is 191 mV m/N, along (x, y, z) = (0.70, 0.00, 0.71). The largest shear coefficient of any cut is 15.6 pC/N in size, with the field along a, and the shear in a plane that contains the field. The hydrostatic coefficient, which is the polarisation that an equal pressure on all sides gives, is 3.7 pC/N in size. For a field along the polar axis, in whichever sense gives the larger result, the least of the three principal strain coefficients is −6.1 pC/N.", "For comparison, the crystal was relaxed again and calculated wholly in PBEsol, with a U of 7 eV on Cu. Its volume there is 0.9% larger. Its gap on the k-mesh is then 1.64 eV. That gives a largest longitudinal e of 0.13 C/m² and d of 13.0 pC/N. That relaxation, and any run in PBEsol with phonons or Berry phases, count in this record's times, but not in its values.", "The remaining notes are on the crystal's structure and ground state.", "Without a U, the gap in r²SCAN of a compound with moments on an open d shell can be several times too narrow."]}, "run_times": {"this_property": ["r²SCAN finite-difference Γ-point phonons with their ground state (22 atoms, 75 k-points, spin-polarised): 6.2 min on 16 vCPUs (AMD EPYC).", "r²SCAN single point with Berry-phase polarisation, 41 runs (22 atoms, spin-polarised): from 18 s (6×6×6 k-mesh) to 76 s (5×5×5 k-mesh) on 16 vCPUs, summing to 23 min.", "HSE06 single point (22 atoms, 12 k-points, spin-polarised): 34 s on 16 vCPUs (AMD EPYC).", "HSE06 DFPT permittivity and Born charges with their ground state (22 atoms, 12 k-points, further k-points of its own for the field's response, spin-polarised): 2.4 min on 32 vCPUs (AMD EPYC).", "PBEsol+U single point, 4 runs (22 atoms, spin-polarised): from 11 s (3×3×3 k-mesh, light settings) to 17 s (32 k-points) on 4 vCPUs (AMD EPYC), summing to 60 s.", "PBEsol+U single point (22 atoms, 144 k-points, spin-polarised): 18 s on 16 vCPUs (AMD EPYC).", "PBEsol+U search for the lowest filling of the orbitals, 2 runs (22 atoms, 12 k-points, spin-polarised, light settings): 16 to 59 s each on 4 vCPUs (AMD EPYC).", "PBEsol+U relaxation (22 atoms, 32 k-points, spin-polarised, 6 steps): 18 s on 16 vCPUs (AMD EPYC).", "PBEsol+U single point with band energies, 4 runs (22 atoms, 144 k-points, spin-polarised): from 19 s (bands at 9 k-points) to 35 s (bands at 46 k-points) on 16 vCPUs (AMD EPYC), summing to 94 s.", "PBEsol+U DFPT Γ-point phonons, permittivity and Born charges with their ground state (22 atoms, 75 k-points, further k-points of its own for the field's response, spin-polarised): 2.3 min on 16 vCPUs (AMD EPYC).", "PBEsol+U single point with Berry-phase polarisation, 7 runs (22 atoms, 6×6×6 k-mesh, spin-polarised): 28 to 42 s each on 16 vCPUs, summing to 4.0 min.", "Together these used 12 vCPU-hours."]}}